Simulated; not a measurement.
{"formula": "SiC", "space_group": "P6_3mc", "property": "point defect", "of": {"defect": "N on C's site", "site": ["C", "2a", 0, 0, 0.297]}, "method": {"name": "DD-RSH-CAM supercell at one k-point, with the atoms held where r²SCAN left them after a search in PBEsol, and corrected for its size", "program": "VASP 6.6.1, with our DFT code for the band gap and the permittivities, and pydefect 0.10.1 for the correction", "known_error": "Seventeen donors' levels were 0.19 eV from measured ones on average, but the six deeper than 0.1 eV were 0.4 off and the worst 1.7."}, "notes": ["The exact exchange is cut off at 8.9 Å, the radius of a sphere of the supercell's volume, but the nearest images lie only 9.2 Å apart. A bond's or an ion's electrons spread over an Å or two, so they partly exchange with their own copies, which lowers the valence band, and can put a level in DD-RSH-CAM too high in the gap by perhaps 0.2 eV.", "The remaining notes are on the crystal's structure and ground state.", "The gap in r²SCAN is typically 20 to 30% too narrow, by our tests."], "caution": "Some of these results are doubtful; see the notes after them.", "values": {"stable_charges": null, "transition_levels": null}, "structure": {"cell": {"a": 3.078, "c": 40.289}, "sites": [["Si", "2a", 0, 0, 0], ["Si", "2a", 0, 0, 0.125], ["Si", "2a", 0, 0, 0.2501], ["Si", "2b", "1/3", "2/3", 0.0625], ["Si", "2b", "1/3", "2/3", 0.3125], ["Si", "2b", "1/3", "2/3", 0.4376], ["Si", "2b", "1/3", "2/3", 0.6876], ["Si", "2b", "1/3", "2/3", 0.8751], ["C", "2a", 0, 0, 0.0469], ["C", "2a", 0, 0, 0.1719], ["C", "2a", 0, 0, 0.297], ["C", "2b", "1/3", "2/3", 0.1095], ["C", "2b", "1/3", "2/3", 0.3594], ["C", "2b", "1/3", "2/3", 0.4844], ["C", "2b", "1/3", "2/3", 0.7346], ["C", "2b", "1/3", "2/3", 0.9221]], "relaxed_in": "r²SCAN", "starting_structure": "a calculated one from the Materials Project"}, "ground_state": {"method": "r²SCAN", "program": "our DFT code", "energy_above_hull_meV_per_atom": 0, "magnetic_order": "none"}, "notes_on_the_results": {"notes": ["Charges from +1 to −1 were calculated, in a supercell of 288 atoms whose images lie 9.2 Å apart. There, at one mean-value k-point, away from Γ, VASP relaxed twelve defect structures with PBEsol, and then, with r²SCAN, the best at each charge that the defect held. A relaxation stops, often at its first step in the second functional, once it is predicted to gain under 4 meV more in the first or 8 meV in the second, and that gain is counted. One that runs out of steps may have up to 50 meV left. The size correction (after Kumagai and Oba) uses a static permittivity of 9.8 to 10.3 by axis. Of three sites it is on the one that is lowest at a charge of +1, by 0.01 and 0.06 eV in PBEsol. Its other charges were started only there, and on another site its levels may differ. Of the eight sites that C has, only three were calculated.", "VASP then ran DD-RSH-CAM on three of the defect's structures and on the perfect cell, with the atoms held. Those are the states that were stable in r²SCAN or might become so, and the hybrid hasn't tested any other charge. The valence-band top is the perfect cell's highest level, moved by r²SCAN's step from its k-point to the true top, and the gap of 3.1 eV is DD-RSH-CAM's by our DFT code. DD-RSH-CAM's share of exact exchange falls from 100% at short range to 15% at long range, which is the inverse of the crystal's electronic permittivity, and is half way between at 0.3 Å.", "Its levels in DD-RSH-CAM aren't settled, since the exact exchange reaches too far for a supercell of this shape.", "Counting from the valence-band top, the study from r²SCAN's energies, in HSE06's gap of 2.9 eV, has (+1/0) shallow, about 0.07 eV from the conduction-band bottom by a hydrogen-like model.", "These further numbers aren't settled. By DD-RSH-CAM's own states, at +1, 0 and −1, the charge is +1 throughout the gap.", "The remaining notes are on the crystal's structure and ground state.", "One structure of this formula that might lie lower, SiC (a second form in space group R3m, with 98 atoms in its primitive cell), went uncalculated, so the energy above the hull may be too low."]}, "run_times": {"this_property": ["Our DFT code, r²SCAN DFPT permittivity and Born charges with their ground state (32 atoms, 64 k-points, further k-points of its own for the field's response): 43 s on 16 vCPUs (AMD EPYC).", "Our DFT code, RPA@r²SCAN dielectric matrix at one q-point with its ground state (32 atoms, 9 k-points, 1,379 empty bands, 150 eV screening cutoff): 1.9 min on 16 vCPUs (AMD EPYC).", "Our DFT code, DD-RSH-CAM single point (32 atoms, 64 k-points): 1.8 min on 16 vCPUs (AMD EPYC).", "Our DFT code, r²SCAN single point (32 atoms, 64 k-points): 8 s on 4 vCPUs (AMD EPYC).", "Our DFT code, HSE06 single point (32 atoms, 64 k-points): 62 s on 16 vCPUs (AMD EPYC).", "Our DFT code, r²SCAN single point with band energies (32 atoms, 100 k-points, bands at 4 k-points): 11 s on 4 vCPUs (AMD EPYC).", "Our DFT code, r²SCAN DFPT Γ-point phonons, permittivity and Born charges with their ground state (32 atoms, 64 k-points, further k-points of its own for the field's response): 94 s on 16 vCPUs (AMD EPYC).", "pydefect, finite-size charge corrections, 14 runs: 3 to 7 s each on 4 vCPUs, summing to 69 s.", "Its runs, timed or not, include those on the perfect crystal, and the semilocal search for the defect's structures."]}}